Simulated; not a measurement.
{"defect": "a vacancy of O", "passivant": "H", "place": "6.4 Å into the amorphous InGaZnO₄ from interface 1, amorphous InGaZnO₄ under amorphous Al₂O₃", "stack": "amorphous Al₂O₃ on amorphous InGaZnO₄", "series": ["the passivants of one O vacancy (at O75, a vacancy of O) in a stack of amorphous Al₂O₃ on amorphous InGaZnO₄, by the passivant", "H at the O vacancy of amorphous InGaZnO₄ in a stack of amorphous Al₂O₃ on amorphous InGaZnO₄, by its depth at interface 1, amorphous InGaZnO₄ under amorphous Al₂O₃", "H, at the vacancy that O75 leaves in a stack of amorphous Al₂O₃ on amorphous InGa₃Zn₂O₈, and in stacks made from the same glass, by the channel's share of In among In and Ga"], "model": "The clean cell has 270 atoms and is 11.0 × 11.0 Å in the plane. It repeats 14 Å of amorphous InGaZnO₄ and 11 Å of amorphous Al₂O₃, with no vacuum. The periodic stack has 14 Å of amorphous InGaZnO₄ and 11 Å of amorphous Al₂O₃, with two abrupt interfaces and no hydrogen. Both glasses were melted and quenched together, with walls to keep their cations from mixing, on the learned potential NEP89, and then annealed on the learned potential PET-MAD, while a restraint kept the layers from polarising along the normal. This one was chosen from 8 that r²SCAN relaxed, by their energies, gaps, built-in fields and odd coordinations. r²SCAN aged it by keeping whichever of 630 local disturbances lowered it, and relaxed its atoms and its period at a fixed area. The disorder of so small a cell leaves a built-in field of about 0.4 V/nm in the amorphous InGaZnO₄, in r²SCAN. It is one model of many possible local structures.", "method": "Plane-wave PAW DFT in our DFT code, with waves that fade out about a cutoff of 510 eV and end at 561, the one k-point (¼, ¼, ¼) and 0.01 eV of Gaussian smearing. The meta-GGA r²SCAN and the screened hybrid HSE06 each relaxed all the atoms, at a fixed lattice. The learned potential PET-MAD, which knows no charge, relaxed 56 starts of the bare defect and 86 with the passivant, and proposed their forms. Rough neutral single points, and then the relaxed states' orbitals, suggested which charges could be stable with the Fermi level between about 0.0 and 2.9 eV on HSE06's scale below. No charge past ±4 was tried, nor past ±2 in a cell that differs from the clean one only by an O atom or an added H. r²SCAN relaxed the likeliest forms, and any that were built by rule, with the charge +2, +1 or 0 when bare and +3, +1 or 0 with the passivant. In each charge that the bare defect or the passivated one held, it also relaxed any new form among the lowest two that another learned potential found from those forms and 32 or more distortions. For the bare and the passivated defect that search had two rounds, whose starts and forms are counted together, repeats included. The second had more and other distortions, and handed up to twice as many forms to r²SCAN. HSE06 relaxed the lowest of them, and further starts. Each charge's lowest state was then solved again with a free spin and a search for lower electronic states. A charge counts only if it stays at the defect, and its periodic images are removed by this study's own solution of Komsa and Pasquarello's model for layered dielectrics. The single points are only of the charges that HSE06 holds. So small a cell can't show a shallow level. A layer's band edges are calculated apart, in the same functional on a k-mesh, and lined up by the potential at its inner atoms. They are the bulk material's, and lack a thin layer's confinement, though a monolayer's are those of the lone sheet. A crystal's have r²SCAN's shift from spin–orbit coupling, which nothing else has, and a glass's lie in the tails of its bands. No energy has vibrations or temperature.", "known_errors": "Against 10 measured activation energies of H₂'s reaction with dangling bonds and of the H's loss, with zero-point terms, HSE06 was 0.35 eV off on average (16% of their size). That missed our marks, but beat predicting no change between like cases. The others' mean misses were: HISS 0.36 eV (17%), r²SCAN 0.39 eV (18%). At the Si and Ge of a channel, its barriers counted from H₂ in the gas were on average 0.33 eV too low (21%), and its energies to free an H atom 0.48 eV too high (18%). Some of the measured barriers count from H₂ dissolved in the oxide, which could move that first error by 0.1 eV (6%) either way. Those are all in Si, SiGe, SiC or SiO₂, and no other material's, passivant's or step's energy was checked. r²SCAN's anharmonic X–H stretches were on average 2.6% from 12 measured ones, some of them on free surfaces. That failed our check, as it did no better between like cases than predicting no change. Against 10 measured levels of dangling bonds at Si and SiC under SiO₂, HSE06 was 0.58 eV off on average (28% of the gap). That failed our check, as it did no better between like cases than predicting no change. On Si its +1/0 levels were on average 0.31 eV too low (28%), and its 0/−1 levels 0.13 eV too high (12%). On SiC those of a C adatom over a second-layer C, which may not be the measured centre, were 2.01 eV too high (62%). Against 46 measured levels of main-group defects in bulk crystals, placed in the middle of such stacks' channels, HSE06 gave a value for 43, and was 0.13 eV off on average (7% of the gap). That missed our marks, but beat predicting no change between like cases. Against 24 measured levels of transition metals placed likewise, HSE06 was 0.18 eV off on average (13% of the gap). That passed our check. Against 9 measured levels in insulators, which are less surely assigned, HSE06 gave a value for 7, and was 0.54 eV off on average (8% of the insulator's calculated gap), mostly too low. That missed our marks, but beat predicting no change between like cases. Against 36 measured valence offsets at insulators, HSE06 was 0.73 eV off on average (36% of their size), mostly too low. That missed our marks, but beat predicting no change between like cases. HSE06's isotropic hyperfine couplings were a median of 22% from 9 measured ones. That missed our marks, but beat predicting no change between like cases. This stack's HSE06 barrier for holes from amorphous InGaZnO₄ into amorphous Al₂O₃, as a mean over its interfaces, is 1.21 eV (127%) under one laboratory's measurement, and has the opposite sign, so which side's band edge is the higher is probably wrong here. A 4×4 k-mesh moved r²SCAN's formation energies of seven defects by up to 0.03 eV (about 1%) in a stack on Si that is 12 Å wide, and a Si vacancy's by 0.18 eV (about 5%) in one of 11 Å. The search for forms had one round unless the method says two, and it can miss a lower one, above all in a glass. After one round, a harder search put some charge over 0.1 eV lower in r²SCAN in 18 of 70 random defects, by 0.55 eV on average (19% of those formation energies) and up to 1.3. After two, a third round did so in 8 of 50 others, by 0.47 eV on average (23% of those formation energies) and up to 1.0. A state with fewer than two unpaired electrons had our DFT code's light search for lower electronic states, and its standard one lowered none of 180 such states. In 139 defects, VASP's r²SCAN levels on the same structures differed by 0.02 eV on average (0.8% of the first layer's HSE06 gap). In 73 cases drawn at random, a wider search from another seed found a passivated form over 0.1 eV lower in r²SCAN for 21, by up to 3.44 eV (74% of its binding energy). In 69 cases, VASP's r²SCAN binding energy on the same structures differed by 0.03 eV on average (0.5%).", "notes": ["In HSE06's charge +3 the passivant has left the vacancy's neighbours, and bonds only to O206. The vacancy has itself moved or spread, so that charge's energies and levels include a rearrangement, which the bare defect's may lack. ", "The lone interstitial: In HSE06's charge +1 it brings the new bonds Ga18–O129, In24–O110, In24–O231, In37–O72, In37–O218, In39–O117, Zn41–O258, Zn43–O85, Zn44–O104 and O90–H271. In HSE06's charge +1 the stack has rebonded well beyond the defect, and an atom over 5 Å away has moved by over 1 Å. Its energy and levels include that rearrangement.", "Where a charge has rebonded, that goes into its binding and reaction energies too.", "In HSE06 the valence band of amorphous Al₂O₃ reaches into the gap of amorphous InGaZnO₄, to 0.45 eV, so a level or a Fermi level under that lies in that band.", "Bare: In HSE06's charge +2 every held start rebonded, so that the defect left the site at which it was made, or spread into the glass. A level to a charge that stayed includes that rearrangement, which needn't be undone when the carrier returns.", "Bare: No vacancy was annealed. An ionic glass can close up around an ionised one, so charge +2 may reach lower forms, which would raise its levels. In two bulk cells of amorphous IGZO, anneals gained 0.5 to 0.9 eV, though much of that may have been the glass's own ageing.", "Bare: A level within about 1 eV of an edge of amorphous InGaZnO₄ may be that of a carrier which the glass traps by itself, beside the defect.", "Bare: At a level outside the gap of amorphous InGaZnO₄, one of the two charges would in time give its carrier to those bands. It stays at the defect here, since this thin cell's gap is wider or its own atoms hold it.", "With the passivant: In HSE06 these atoms have left their sites in the clean stack, by up to 2.2 Å: in charge +3, In30, O237 and O243. The energies and levels of such a charge include that rearrangement.", "With the passivant: In HSE06's charge +3 the stack has rebonded well beyond the defect, and an atom over 5 Å away has moved by over 1 Å. Its energy and levels include that rearrangement.", "With the passivant: Other charges were tried only in r²SCAN, which gave none that HSE06 took up. This cell can't show a shallow level.", "With the passivant: In charge +3 it lies 4.6 Å into the amorphous InGaZnO₄ from interface 1, amorphous InGaZnO₄ under amorphous Al₂O₃."], "conventions": "Edges, levels and orbitals count from each functional's own valence edge of amorphous InGaZnO₄, where that layer comes nearest to the bare defect, though a lone interstitial inside that layer counts from the edge at its own place. A built-in field makes that edge vary with depth, which moves any energy that changes the charge. A binding energy is what it takes to remove the passivant, and a reaction energy is negative where passivation gives energy off. An energy at an edge or at mid-gap has the Fermi level there in amorphous InGaZnO₄, and each defect in its lowest held charge. Atoms keep their numbers in the clean stack, added ones follow those, and z runs across the layers. Each near atom is at its periodic image nearest the defect, so a bond may cross the cell's edge. An IAO charge is an atom's charge in our DFT code's intrinsic atomic orbitals.", "band_edges_eV": {"HSE06": {"amorphous InGaZnO₄": {"valence": 0.0, "conduction": 2.62}, "amorphous Al₂O₃": {"valence": 0.45, "conduction": 5.89}}, "HISS": {"amorphous InGaZnO₄": {"valence": 0.0, "conduction": 3.55}, "amorphous Al₂O₃": {"valence": 0.39, "conduction": 6.9}}, "TASK": {"amorphous InGaZnO₄": {"valence": 0.0, "conduction": 2.47}, "amorphous Al₂O₃": {"valence": 0.36, "conduction": 6.48}}, "r²SCAN": {"amorphous InGaZnO₄": {"valence": 0.0, "conduction": 1.51}, "amorphous Al₂O₃": {"valence": 0.43, "conduction": 4.8}}}, "binding_energy_eV": {"against a free H atom": {"at the valence edge": {"HSE06": 5.51, "HISS": 6.38, "r²SCAN": 4.47}, "at mid-gap": {"HSE06": 4.2, "HISS": 4.6, "r²SCAN": 3.71}, "at the conduction edge": {"HSE06": 2.89, "HISS": 2.82, "r²SCAN": 2.96}}}, "reaction_energy_at_mid-gap_eV": {"exchanging atoms with H₂ molecules": {"HSE06": -1.93, "HISS": -2.34, "r²SCAN": -1.38}}, "effect on the gap of amorphous InGaZnO₄": {"bare, it has the charge +2 across the gap, as a fixed charge or an ionised donor; with the passivant, it has the charge +3 across the gap, as a fixed charge or an ionised donor, but in charge +3 the passivant has left the vacancy": ["HSE06", "r²SCAN"], "bare, it has a deep level in the gap, with a charge that has rebonded; with the passivant, it has the charge +3 across the gap, as a fixed charge or an ionised donor, but in charge +3 the passivant has left the vacancy": ["HISS"]}, "lowest_held_charges_as_the_Fermi_level_rises_through_that_gap": {"bare": {"HSE06": ["+2"], "HISS": ["+2", "0"], "TASK": ["+2", "0"], "r²SCAN": ["+2"]}, "passivated": {"HSE06": ["+3"], "HISS": ["+3"], "r²SCAN": ["+3"]}}, "charge_transition_levels_eV": {"bare": {"+2/+1, which are never the lowest together in HSE06": {"HSE06": 3.53, "HISS": 4.22, "TASK": 3.26}, "+2/0": {"HSE06": 2.97, "HISS": 3.55, "TASK": 2.47, "r²SCAN": 2.11}, "+1/0, which are never the lowest together in HSE06": {"HSE06": 2.41, "HISS": 2.87, "TASK": 1.68}}, "passivated": "No deep level was found."}, "agreement_of_the_functionals": {"spread_of_the_binding_energy_at_mid-gap": "0.89 eV, or 21% of HSE06's binding energy", "all_give_the_reaction_with_the_elements_one_sign": true, "all_give_one_effect_on_the_gap": false}, "bare_at_mid-gap_in_HSE06": [{"charge": "+2", "net_spin_moment_mu_B": 0, "atoms": [{"atom": "Zn56", "bonds_angstrom": {"O206": 1.944, "O241": 1.951, "O237": 2.002, "O224": 2.165}, "bond_angles_degrees": [81.6, 99.6, 107.1, 112.0, 125.4, 130.4], "iao_charge": 1.5, "iao_charge_in_the_clean_stack": 1.51}, {"atom": "Zn50", "bonds_angstrom": {"O195": 1.934, "O258": 1.966, "O224": 1.994, "O243": 2.086}, "bond_angles_degrees": [93.5, 104.7, 105.4, 107.3, 120.1, 121.7], "iao_charge": 1.51, "iao_charge_in_the_clean_stack": 1.53}, {"atom": "In33", "bonds_angstrom": {"O247": 2.066, "O237": 2.086, "O243": 2.114, "O67": 2.252}, "bond_angles_degrees": [83.6, 84.0, 101.0, 101.2, 125.3, 133.4], "iao_charge": 1.1, "iao_charge_in_the_clean_stack": 1.1}, {"atom": "In36", "bonds_angstrom": {"O245": 2.058, "O206": 2.068, "O261": 2.172, "O242": 2.223, "O70": 2.331, "O243": 2.45}, "iao_charge": 1.18, "iao_charge_in_the_clean_stack": 1.18}, {"atom": "Ga17", "bonds_angstrom": {"O64": 1.859, "O95": 1.879, "O131": 1.896, "O243": 1.968}, "bond_angles_degrees": [91.2, 94.1, 101.1, 103.8, 115.0, 151.4], "iao_charge": 1.09, "iao_charge_in_the_clean_stack": 1.06}, {"atom": "O238", "bonds_angstrom": {"Ga19": 1.863, "Ga16": 1.903, "Zn58": 1.996}, "bond_angles_degrees": [99.4, 103.8, 115.4], "iao_charge": -0.89, "iao_charge_in_the_clean_stack": -0.86}, {"atom": "In22", "bonds_angstrom": {"O231": 2.054, "O203": 2.069, "O65": 2.124, "O77": 2.169, "O64": 2.186}, "iao_charge": 1.24, "iao_charge_in_the_clean_stack": 1.23}, {"atom": "O131", "bonds_angstrom": {"Ga19": 1.858, "Ga17": 1.896, "Zn45": 1.92}, "bond_angles_degrees": [101.3, 112.0, 139.9], "iao_charge": -0.95, "iao_charge_in_the_clean_stack": -0.95}], "distances_across_the_defect_angstrom": {"Zn56–In36": 3.19, "Zn56–Zn50": 3.28, "Zn56–In33": 3.34, "In33–In36": 3.42, "Zn50–In33": 3.43, "Zn50–In36": 3.93}, "new_bonds_angstrom": {"Ga4–O247": 2.12, "In36–O243": 2.45, "Zn56–O224": 2.17, "Zn58–O257": 1.99, "Al146–O213": 2.23}, "broken_bonds_angstrom": {"Ga17–O238": 2.36, "In22–O131": 3.23, "In31–O206": 2.72, "In35–O65": 2.93, "In40–O103": 2.79, "Zn58–O243": 4.52, "Zn60–O68": 2.82}, "largest_move_of_a_host_atom_angstrom": {"within 5 Å": 1.5, "beyond": 1.05}, "included_correction_for_periodic_images_eV": 0.16}], "passivated_in_HSE06": [{"charge": "+3", "net_spin_moment_mu_B": 0, "atoms": [{"atom": "H271", "bonds_angstrom": {"O206": 0.977}, "iao_charge": 0.39}, {"atom": "Ga17", "bonds_angstrom": {"O131": 1.816, "O95": 1.834, "O243": 1.842, "O64": 1.898}, "bond_angles_degrees": [97.8, 104.2, 105.3, 109.6, 115.8, 121.7], "iao_charge": 1.07, "iao_charge_in_the_clean_stack": 1.06}, {"atom": "O238", "bonds_angstrom": {"Ga19": 1.854, "Ga16": 1.874, "Zn58": 1.959}, "bond_angles_degrees": [99.2, 104.5, 116.0], "iao_charge": -0.93, "iao_charge_in_the_clean_stack": -0.86}, {"atom": "In21", "bonds_angstrom": {"O110": 2.039, "O265": 2.055, "O237": 2.173, "O203": 2.179, "O72": 2.182}, "iao_charge": 1.23, "iao_charge_in_the_clean_stack": 1.21}, {"atom": "O67", "bonds_angstrom": {"Zn48": 1.893, "In34": 2.024, "In33": 2.086}, "bond_angles_degrees": [100.1, 103.7, 130.8], "iao_charge": -0.96, "iao_charge_in_the_clean_stack": -0.89}, {"atom": "In22", "bonds_angstrom": {"O231": 2.072, "O77": 2.085, "O64": 2.146, "O203": 2.201, "O65": 2.273}, "iao_charge": 1.25, "iao_charge_in_the_clean_stack": 1.23}, {"atom": "O131", "bonds_angstrom": {"Ga17": 1.816, "Ga19": 1.842, "Zn45": 1.932}, "bond_angles_degrees": [114.7, 116.9, 124.6], "iao_charge": -0.93, "iao_charge_in_the_clean_stack": -0.95}, {"atom": "In24", "bonds_angstrom": {"O195": 2.068, "O263": 2.132, "O132": 2.133, "O91": 2.144, "O231": 2.258, "O110": 2.375}, "iao_charge": 1.17, "iao_charge_in_the_clean_stack": 1.16}], "new_bonds_angstrom": {"Ga4–O247": 2.07, "Ga20–O203": 2.25, "In21–O72": 2.18, "In24–O110": 2.38, "In24–O231": 2.26, "In30–O129": 2.31, "In33–O265": 2.21, "In36–O243": 2.14, "In37–O64": 2.44, "In39–O117": 2.28, "Zn48–O67": 1.89, "Zn50–O237": 2.16, "Zn53–O74": 2.01, "Zn54–O87": 2.24, "Zn56–O224": 1.98, "Zn58–O257": 2.0, "Zn60–O126": 1.99, "O206–H271": 0.98}, "broken_bonds_angstrom": {"Ga17–O238": 3.17, "In21–O67": 3.24, "In22–O131": 3.28, "In24–O248": 3.62, "In30–O206": 4.1, "In31–O206": 2.71, "In39–O72": 3.11, "In40–O103": 2.8, "Zn41–O90": 3.43, "Zn48–O121": 2.49, "Zn48–O247": 2.33, "Zn50–O243": 3.31, "Zn53–O129": 2.83, "Zn54–O237": 4.09, "Zn58–O243": 5.34, "Zn60–O68": 3.53, "Zn60–O129": 2.99}, "largest_move_of_a_host_atom_angstrom": {"within 5 Å": 2.22, "beyond": 1.52}, "included_correction_for_periodic_images_eV": 0.32, "near_atoms_angstrom": {"H271": [0.0, 0.0, 0.0], "O206": [-0.86, -0.47, -0.05], "O90": [1.02, 1.62, 0.69], "Zn56": [-2.08, 0.98, -0.4], "In36": [-1.3, -2.17, -1.23], "In40": [2.21, 0.4, 1.84], "O78": [2.78, -1.16, 0.23], "O130": [0.99, -1.11, 2.64], "In31": [-0.85, -1.81, 2.31], "Ga2": [0.0, 3.07, 0.57], "O241": [-1.84, 2.63, 0.67], "O112": [-1.88, -0.08, 2.8], "O242": [0.57, -2.51, -2.26], "O237": [-2.13, 1.55, -2.26], "O70": [-1.64, -3.02, 0.87], "O243": [-1.99, -1.17, -2.98], "In30": [2.41, -2.7, -1.09], "In33": [-1.21, 0.6, -3.89], "O72": [0.22, 4.0, -1.05], "O265": [0.08, 2.38, -3.76], "In21": [-1.22, 3.49, -2.62], "Ga17": [-3.21, -2.23, -3.88], "O110": [-2.99, 4.26, -1.95], "O67": [-2.07, 1.88, -5.29], "O64": [-2.53, -4.0, -3.74], "O95": [-4.93, -2.18, -3.24], "Zn45": [-0.95, -1.83, -6.04], "O195": [-4.84, 2.01, -3.78], "O203": [-0.83, 4.81, -4.31], "O131": [-2.83, -1.96, -5.63], "O132": [-5.41, 3.75, -1.11], "Zn48": [-1.43, 1.1, -6.89], "In24": [-4.99, 3.99, -3.19], "In34": [-4.01, 2.28, -5.7], "O91": [4.3, 4.25, -4.46], "O263": [-5.24, -4.98, -2.61], "Ga16": [3.75, -2.66, -6.35], "O231": [-3.93, 4.45, -5.13], "In22": [-2.4, -5.21, -5.5], "O238": [5.38, -1.86, -5.9], "Ga19": [-4.14, -2.43, -6.85], "Zn58": [5.24, -0.03, -6.6], "O77": [-1.08, -5.18, -7.12], "O65": [-3.91, -4.33, -6.96]}}], "hydrogen's_vibrations_in_r²SCAN": {"charge": "+3", "stretches_with_only_that_bond's_atoms_moving_per_cm": [{"bond": "O206–H271", "length_angstrom": 0.987, "with_H": {"harmonic": 3334, "anharmonic_fundamental": 3054}, "with_D": {"harmonic": 2428, "anharmonic_fundamental": 2280}}], "harmonic_modes_of_its_H_with_all_other_atoms_held_per_cm": [727, 981, 3239], "their_zero_point_energy_eV": {"H": 0.307, "D": 0.217}}, "higher_forms_with_the_passivant": {"charge +3": {"HSE06": [{"eV_higher": 0.23, "net_spin_moment_mu_B": 0, "new_bonds_angstrom": {"Ga4–O247": 1.94, "In33–O242": 2.48, "Zn56–O224": 2.21, "Zn58–O257": 1.98, "Al146–O213": 2.17, "O258–H271": 0.98}, "broken_bonds_angstrom": {"Ga4–O227": 3.03, "In22–O131": 3.28, "In31–O206": 2.77, "In35–O65": 2.98, "In40–O103": 2.83, "Zn58–O243": 4.44, "Zn60–O68": 2.8}}], "r²SCAN": [{"eV_higher": 0.16, "net_spin_moment_mu_B": 0, "new_bonds_angstrom": {"Ga4–O247": 2.06, "In33–O242": 2.39, "In36–O243": 2.48, "Zn56–O224": 2.19, "Zn58–O257": 1.99, "Al146–O213": 2.2, "O258–H271": 0.99}, "broken_bonds_angstrom": {"In22–O131": 3.22, "In35–O65": 2.86, "Zn58–O243": 4.48, "Zn60–O68": 2.71}}, {"eV_higher": 0.42, "net_spin_moment_mu_B": 0, "new_bonds_angstrom": {"Ga1–O218": 2.19, "Ga4–O247": 2.07, "In21–O72": 2.13, "In24–O110": 2.44, "In24–O231": 2.24, "In30–O129": 2.31, "In33–O265": 2.31, "In36–O243": 2.18, "In39–O117": 2.23, "Zn48–O67": 1.93, "Zn50–O132": 2.08, "Zn53–O74": 1.98, "Zn56–O224": 1.92, "Zn58–O257": 1.99, "Zn60–O126": 1.99, "O237–H271": 0.97}, "broken_bonds_angstrom": {"Ga10–O132": 2.86, "Ga17–O238": 3.07, "In21–O67": 3.3, "In22–O131": 3.24, "In24–O248": 3.65, "In30–O206": 3.97, "In39–O72": 2.92, "In40–O103": 2.93, "Zn41–O90": 2.96, "Zn50–O243": 3.75, "Zn53–O129": 2.9, "Zn54–O237": 3.31, "Zn58–O243": 5.19, "Zn60–O68": 3.47, "Zn60–O129": 3.01}}, {"eV_higher": 0.48, "net_spin_moment_mu_B": 0, "new_bonds_angstrom": {"Ga4–O247": 2.08, "In31–O106": 2.19, "In33–O242": 2.49, "In36–O243": 2.4, "Zn56–O224": 2.02, "Zn58–O257": 1.98, "Zn60–O126": 2.25, "Al146–O213": 2.19, "O206–H271": 0.98}, "broken_bonds_angstrom": {"Ga17–O238": 2.39, "In22–O131": 3.24, "In31–O206": 3.1, "In35–O65": 2.86, "In37–O242": 2.53, "Zn48–O247": 2.32, "Zn58–O243": 4.61, "Zn60–O68": 2.85}}, {"eV_higher": 0.65, "net_spin_moment_mu_B": 0, "new_bonds_angstrom": {"Ga1–O218": 2.22, "Ga4–O247": 2.07, "Ga6–O246": 2.21, "In21–O72": 2.13, "In24–O231": 2.25, "In30–O129": 2.33, "In33–O265": 2.4, "In36–O243": 2.17, "In39–O117": 2.26, "Zn48–O67": 1.95, "Zn50–O132": 2.08, "Zn53–O74": 1.98, "Zn56–Zn59": 2.65, "Zn56–O224": 1.9, "Zn58–O257": 1.99, "Zn60–O126": 1.99, "O237–H271": 0.99}, "broken_bonds_angstrom": {"Ga10–O132": 2.87, "Ga17–O238": 3.04, "In21–O67": 3.21, "In21–O237": 2.6, "In22–O131": 3.23, "In24–O248": 3.64, "In25–O117": 2.57, "In30–O206": 3.93, "In39–O72": 2.89, "In40–O103": 2.8, "Zn41–O90": 2.85, "Zn48–O247": 2.33, "Zn50–O243": 3.69, "Zn53–O129": 2.89, "Zn56–O237": 2.92, "Zn58–O243": 5.17, "Zn60–O68": 3.46, "Zn60–O129": 3.04}}, {"eV_higher": 0.79, "net_spin_moment_mu_B": 0, "new_bonds_angstrom": {"Ga4–O247": 2.12, "In33–O242": 2.35, "In36–O243": 2.45, "Zn54–O87": 2.28, "Zn56–O224": 2.01, "Zn58–O257": 1.99, "O237–H271": 0.97}, "broken_bonds_angstrom": {"In22–O131": 3.13, "In35–O65": 2.78, "Zn54–O237": 3.21, "Zn58–O243": 4.42, "Zn60–O68": 2.66}}, {"eV_higher": 1.42, "net_spin_moment_mu_B": 0, "new_bonds_angstrom": {"Ga4–O247": 2.11, "In33–O242": 2.26, "Zn56–O224": 2.15, "Zn58–O257": 1.98, "Al146–O213": 2.15, "O243–H271": 0.99}, "broken_bonds_angstrom": {"In22–O131": 3.07, "In29–O245": 2.62, "In30–O242": 2.86, "In31–O206": 2.69, "In35–O65": 2.81, "Zn58–O243": 4.12, "Zn60–O68": 2.62}}]}}, "charges_tried_and_not_held_with_the_passivant": {"r²SCAN": {"0": "an electron lay in the stack's own empty states, wholly or in part"}}, "run_times": ["r²SCAN relaxation in our DFT code, 63 runs (269 to 271 atoms): 71 to 743 s each on 16 vCPUs (AMD EPYC, Intel Xeon).", "search of the defect's forms with the learned potential PET-MAD, 6 runs (269 to 271 atoms): 351 to 692 s each on 16 vCPUs (AMD EPYC, Intel Xeon).", "r²SCAN single point with a search for lower states in our DFT code, 7 runs (269 to 271 atoms): 125 to 285 s each on 16 vCPUs (AMD EPYC, Intel Xeon).", "r²SCAN rough single points on the proposed forms in our DFT code, 18 runs (269 to 271 atoms): 62 to 199 s each on 16 vCPUs (AMD EPYC, Intel Xeon).", "relaxations with a learned potential, and not DFT, 13 runs (269 to 271 atoms): 9 to 23 s each on one shared H100.", "HSE06 relaxation in our DFT code, 10 runs (269 to 271 atoms): 17 to 95 s each on one H200.", "HSE06 single point with a search for lower states in our DFT code, 5 runs (269 to 271 atoms): 35 to 44 s each on one H200.", "HSE06 single point with a search for lower states in our DFT code, 2 runs (269 atoms): 37 to 42 s each on one H100.", "HISS single point with a search for lower states in our DFT code, 2 runs (269 to 270 atoms): 63 to 70 s each on one H100.", "HISS single point with a search for lower states in our DFT code, 3 runs (269 to 270 atoms): 69 to 96 s each on one H200.", "TASK single point with a search for lower states in our DFT code, 4 runs (269 to 270 atoms): 129 to 299 s each on 16 vCPUs (AMD EPYC).", "HSE06 relaxation in our DFT code (270 atoms): 961 s on 16 vCPUs (Intel Xeon).", "r²SCAN displacements of hydrogen in our DFT code (270 atoms): 403 s on 16 vCPUs (AMD EPYC)."]}